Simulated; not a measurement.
{"material": "amorphous Pr₀.₇Ga₀.₃O₁.₅ on Ge", "family": "amorphous insulators on silicon, germanium and other cubic channels", "design": {"channel": "Ge", "host": "Pr", "guest": "Ga", "share": 0.3, "nitrogen": 0}, "what": "one periodic stack of amorphous Pr₀.₇Ga₀.₃O₁.₅ and Ge(001), with two interfaces", "formula": "Ga15Pr35Ge88O91", "method": "A stack is periodic, with two abrupt interfaces on Ge(001), and has no native oxide, interlayer, hydrogen or fixed charge. The insulator has just enough extra anions to take the electrons of the faces' cut bonds. The insulator was melted and quenched between the faces by the learned potential PET-MAD, with every mass set to 25 u, under restraints that keep the channel whole, its back bonds free of anions, the anions apart and the film unpolarised. Then r²SCAN relaxed it for up to about eight steps at one k-point, with the channel's inner planes held, and lined up the two sides by the potentials at their atoms. The insulator's edges are medians over 6 cells of the glass alone, which PET-MAD quenched and r²SCAN relaxed. They are from PBE0 with 1/ε∞ of exact exchange, in one snapshot of PET-MAD's zero-point and 300 K vibrations. The channel's edges are HSE06's at r²SCAN's lattice, with the valence edge raised as spin–orbit coupling raises r²SCAN's. The code is our DFT code, but for the channel's lattice and spin–orbit shift and the glass's ε∞, which are VASP's.", "check_against_measurements": {"summary": "This method failed its check, against internal photoemission from one group on 12 channels and photoemission from seven groups on silicon. Between channels, a change in the insulator's conduction edge over the channel's valence edge was 0.68 eV off (root mean square), where 0.5 was allowed and predicting no change gives 0.70. A change of insulator was 0.69 eV off for electrons, against 0.64, and 0.87 for holes, against 0.92. Without silica, both were about twice as far off as predicting no change. Against internal photoemission, the conduction edges of insulators other than silica lay 0.5 eV too low on silicon, on average, and 0.5 eV too high on germanium. Barriers for holes were 0.7 eV too high on average, and Al₂O₃'s and HfO₂'s on silicon 0.9 to 2.3 eV too high. Nine of the alloy channels weren't compared, SiGe among them. The channel's gap, which the barrier for electrons subtracts, is unchecked, as are the density, the permittivity and the bonds.", "properties": {}}, "known_limit": "Where our DFT code holds a lanthanide's 4f shell in the core, it uses pslibrary's PAW files with an added f projector. That projector was set by agreement with VASP, so a repeat in VASP isn't wholly independent.", "caveats": ["The potential feels no long-range field, and it sets where the ions near the interface end up, and so the interface's dipole. Melting eight pairs again in r²SCAN moved their mean barriers by up to 0.7 eV, and the standard errors leave that out.", "A stack has a gap if r²SCAN gives it over 0.3 eV at its one k-point. The others are averaged in, and the mean is unsound if they are the majority.", "The learned potential treated Pr as La. DFT has Pr with its 4f shell in the core, so the edges leave out any 4f levels.", "By our own rule, a cell is partly crystallised if its cations' strongest Bragg peak is over half a perfect crystal's. Glassy ones have 0.15 to 0.4 of it, and some lie between.", "The hybrid's gaps of these glasses can miss those of real films by about 2 eV either way. Silica's is 9.9 eV against a measured 8.9 (Afanas'ev and Stesmans, 2000)."], "this_stack": {"electron_barrier_ev": 2.86, "hole_barrier_ev": 1.674, "r2scan_gap_at_one_k_point_ev": 0.066}, "mean_of_all_stacks": {"electron_barrier_ev": 2.487, "hole_barrier_ev": 2.048, "percent_with_a_gap": 80.0}, "partly_crystallised": false, "strongest_bragg_peak_of_the_cations": 0.206, "mean_atom_of_the_channel_faces": {"bonds_to_insulator_anions": 2.0, "bonds_to_insulator_cations": 0.062, "bonds_along_the_face": 0.0, "share_with_under_four_bonds": 0.062}, "largest_force_left_ev_angstrom": 0.331, "quench_ps": 14.4, "structure_from_learned_potential": {"lattice_angstrom": [[11.361, 0.0, 0.0], [0.0, 11.361, 0.0], [0.0, 0.0, 33.896]], "sites_fractional": [["Ge", 0.9794, 0.991, 0.4192], ["Ge", 0.276, 0.2593, 0.4201], ["Ge", 0.9832, 0.4765, 0.4269], ["Ge", 0.2661, 0.7533, 0.4104], ["Ge", 0.4668, 0.9669, 0.4159], ["Ge", 0.7616, 0.2795, 0.4205], ["Ge", 0.4872, 0.4749, 0.4143], ["Ge", 0.7494, 0.7822, 0.4313], ["Ge", 0.1243, 0.3729, 0.3815], ["Ge", 0.3703, 0.1191, 0.3755], ["Ge", 0.1196, 0.8764, 0.3767], ["Ge", 0.3765, 0.6118, 0.3729], ["Ge", 0.6323, 0.3783, 0.3738], ["Ge", 0.8674, 0.1307, 0.3793], ["Ge", 0.6222, 0.8688, 0.3785], ["Ge", 0.8673, 0.6297, 0.3874], ["Ge", 0.0002, 0.2489, 0.3374], ["Ge", 0.2449, 0.9982, 0.3344], ["Ge", 0.9934, 0.7444, 0.3383], ["Ge", 0.2422, 0.4937, 0.3349], ["Ge", 0.5019, 0.247, 0.3355], ["Ge", 0.7466, 0.0001, 0.3368], ["Ge", 0.501, 0.746, 0.3349], ["Ge", 0.7564, 0.5093, 0.3367], ["Ge", 0.125, 0.125, 0.2933], ["Ge", 0.375, 0.375, 0.2933], ["Ge", 0.125, 0.625, 0.2933], ["Ge", 0.375, 0.875, 0.2933], ["Ge", 0.625, 0.125, 0.2933], ["Ge", 0.875, 0.375, 0.2933], ["Ge", 0.625, 0.625, 0.2933], ["Ge", 0.875, 0.875, 0.2933], ["Ge", 0.0, 0.0, 0.2514], ["Ge", 0.25, 0.25, 0.2514], ["Ge", 0.0, 0.5, 0.2514], ["Ge", 0.25, 0.75, 0.2514], ["Ge", 0.5, 0.0, 0.2514], ["Ge", 0.75, 0.25, 0.2514], ["Ge", 0.5, 0.5, 0.2514], ["Ge", 0.75, 0.75, 0.2514], ["Ge", 0.125, 0.375, 0.2095], ["Ge", 0.375, 0.125, 0.2095], ["Ge", 0.125, 0.875, 0.2095], ["Ge", 0.375, 0.625, 0.2095], ["Ge", 0.625, 0.375, 0.2095], ["Ge", 0.875, 0.125, 0.2095], ["Ge", 0.625, 0.875, 0.2095], ["Ge", 0.875, 0.625, 0.2095], ["Ge", 0.0, 0.25, 0.1676], ["Ge", 0.25, 0.0, 0.1676], ["Ge", 0.0, 0.75, 0.1676], ["Ge", 0.25, 0.5, 0.1676], ["Ge", 0.5, 0.25, 0.1676], ["Ge", 0.75, 0.0, 0.1676], ["Ge", 0.5, 0.75, 0.1676], ["Ge", 0.75, 0.5, 0.1676], ["Ge", 0.125, 0.125, 0.1257], ["Ge", 0.375, 0.375, 0.1257], ["Ge", 0.125, 0.625, 0.1257], ["Ge", 0.375, 0.875, 0.1257], ["Ge", 0.625, 0.125, 0.1257], ["Ge", 0.875, 0.375, 0.1257], ["Ge", 0.625, 0.625, 0.1257], ["Ge", 0.875, 0.875, 0.1257], ["Ge", 0.9974, 0.0013, 0.0817], ["Ge", 0.2551, 0.2469, 0.0826], ["Ge", 0.0061, 0.4983, 0.0852], ["Ge", 0.2531, 0.7468, 0.085], ["Ge", 0.5079, 0.9946, 0.0836], ["Ge", 0.7509, 0.2463, 0.0838], ["Ge", 0.5041, 0.4963, 0.0816], ["Ge", 0.7504, 0.7537, 0.0809], ["Ge", 0.1263, 0.3735, 0.0425], ["Ge", 0.3914, 0.1251, 0.0425], ["Ge", 0.1269, 0.8678, 0.0441], ["Ge", 0.3814, 0.6309, 0.0417], ["Ge", 0.6283, 0.364, 0.04], ["Ge", 0.8631, 0.1193, 0.0384], ["Ge", 0.6375, 0.8877, 0.0356], ["Ge", 0.891, 0.63, 0.044], ["Ge", 0.9759, 0.2728, 0.0021], ["Ge", 0.2679, 0.9819, 0.0069], ["Ge", 0.028, 0.7335, 0.9971], ["Ge", 0.2394, 0.5165, 0.0031], ["Ge", 0.5278, 0.2193, 0.9898], ["Ge", 0.7506, 0.0107, 0.9838], ["Ge", 0.4846, 0.7755, 0.9974], ["Ge", 0.7809, 0.4862, 0.008], ["Pr", 0.7955, 0.3092, 0.6404], ["O", 0.8026, 0.6874, 0.8137], ["O", 0.3922, 0.1764, 0.9607], ["O", 0.2925, 0.9335, 0.5302], ["Pr", 0.1701, 0.1087, 0.6489], ["Pr", 0.9474, 0.5924, 0.5411], ["O", 0.0293, 0.2327, 0.956], ["O", 0.1956, 0.0246, 0.9641], ["Ga", 0.6254, 0.176, 0.6992], ["O", 0.5178, 0.716, 0.9507], ["Ga", 0.3682, 0.2765, 0.6918], ["O", 0.3652, 0.6672, 0.8858], ["Pr", 0.9841, 0.3508, 0.8981], ["O", 0.8591, 0.1861, 0.8873], ["O", 0.1519, 0.6788, 0.5311], ["O", 0.1248, 0.5102, 0.8803], ["O", 0.8107, 0.0074, 0.727], ["O", 0.6476, 0.4187, 0.7751], ["O", 0.2621, 0.1993, 0.4676], ["O", 0.6776, 0.2454, 0.4619], ["Pr", 0.483, 0.1923, 0.49], ["Pr", 0.1627, 0.7088, 0.9086], ["Ga", 0.0845, 0.8348, 0.7], ["Pr", 0.3593, 0.0076, 0.9146], ["O", 0.527, 0.5444, 0.4577], ["O", 0.2682, 0.2962, 0.6469], ["O", 0.166, 0.113, 0.8115], ["O", 0.1967, 0.6964, 0.4532], ["O", 0.7427, 0.9261, 0.8245], ["O", 0.2404, 0.8212, 0.7096], ["O", 0.6386, 0.1253, 0.9677], ["O", 0.9547, 0.9589, 0.8664], ["O", 0.3942, 0.3819, 0.7319], ["O", 0.1906, 0.587, 0.8028], ["O", 0.5385, 0.4117, 0.8538], ["Pr", 0.1196, 0.7904, 0.5959], ["O", 0.3736, 0.8818, 0.9817], ["O", 0.5119, 0.9016, 0.884], ["Pr", 0.723, 0.5112, 0.8307], ["O", 0.6805, 0.0911, 0.5257], ["Pr", 0.8357, 0.972, 0.5105], ["O", 0.0998, 0.003, 0.587], ["O", 0.9817, 0.9451, 0.7822], ["O", 0.517, 0.8994, 0.6576], ["O", 0.5719, 0.86, 0.7611], ["O", 0.2859, 0.1423, 0.7095], ["Ga", 0.9586, 0.0502, 0.7419], ["O", 0.3137, 0.4592, 0.9619], ["O", 0.703, 0.109, 0.6564], ["O", 0.7031, 0.4906, 0.6445], ["O", 0.0071, 0.8222, 0.6509], ["Pr", 0.8704, 0.633, 0.6647], ["O", 0.0962, 0.4246, 0.7385], ["O", 0.7275, 0.5792, 0.9717], ["O", 0.0534, 0.4225, 0.5576], ["O", 0.7316, 0.3028, 0.7058], ["O", 0.5217, 0.8795, 0.572], ["Pr", 0.4085, 0.9408, 0.727], ["O", 0.0484, 0.5004, 0.475], ["O", 0.8782, 0.3663, 0.4442], ["O", 0.8695, 0.8876, 0.4376], ["O", 0.4987, 0.6512, 0.6747], ["Ga", 0.4194, 0.8767, 0.6146], ["O", 0.3925, 0.1106, 0.8575], ["O", 0.3456, 0.9311, 0.7898], ["O", 0.6568, 0.2657, 0.5884], ["Pr", 0.7471, 0.3, 0.5282], ["O", 0.5341, 0.3355, 0.9497], ["Pr", 0.115, 0.2832, 0.516], ["Ga", 0.5018, 0.748, 0.895], ["Ga", 0.2537, 0.1994, 0.8515], ["O", 0.7038, 0.7334, 0.618], ["Ga", 0.3635, 0.3224, 0.9391], ["O", 0.1399, 0.6237, 0.9803], ["O", 0.9361, 0.1752, 0.5352], ["O", 0.4084, 0.3449, 0.4306], ["Pr", 0.1805, 0.2497, 0.7614], ["Pr", 0.8957, 0.405, 0.7436], ["O", 0.5216, 0.3705, 0.528], ["Pr", 0.6, 0.5243, 0.9271], ["Pr", 0.5143, 0.2827, 0.7938], ["O", 0.3637, 0.8551, 0.4356], ["O", 0.5153, 0.0064, 0.4629], ["O", 0.9681, 0.2024, 0.7591], ["O", 0.7441, 0.7969, 0.6909], ["Pr", 0.6206, 0.5785, 0.586], ["O", 0.1163, 0.1914, 0.883], ["O", 0.9468, 0.4347, 0.6672], ["Pr", 0.8423, 0.9583, 0.6618], ["Pr", 0.1365, 0.8682, 0.4953], ["Ga", 0.6108, 0.7672, 0.6618], ["O", 0.0473, 0.0022, 0.6986], ["O", 0.8823, 0.3895, 0.9828], ["Pr", 0.1948, 0.5963, 0.7327], ["Ga", 0.2982, 0.0621, 0.5634], ["Pr", 0.5361, 0.9745, 0.8188], ["O", 0.833, 0.0072, 0.5883], ["O", 0.3297, 0.0128, 0.6156], ["Ga", 0.0531, 0.5693, 0.8323], ["O", 0.4888, 0.6403, 0.5314], ["O", 0.5395, 0.1281, 0.7416], ["Ga", 0.3674, 0.6148, 0.6421], ["Ga", 0.455, 0.5032, 0.5055], ["O", 0.0306, 0.7189, 0.8544], ["O", 0.2964, 0.463, 0.4995], ["Pr", 0.6012, 0.4784, 0.7076], ["O", 0.6964, 0.8008, 0.4799], ["O", 0.0028, 0.7942, 0.9503], ["O", 0.9708, 0.8289, 0.5307], ["O", 0.7625, 0.4177, 0.8947], ["Pr", 0.4901, 0.8289, 0.5092], ["O", 0.2277, 0.5651, 0.6625], ["O", 0.5115, 0.2617, 0.6661], ["O", 0.2008, 0.9058, 0.8885], ["O", 0.654, 0.1647, 0.8309], ["O", 0.0218, 0.0307, 0.4675], ["Pr", 0.8321, 0.7947, 0.8677], ["Pr", 0.156, 0.9132, 0.8186], ["O", 0.9889, 0.2008, 0.6258], ["Pr", 0.4367, 0.3064, 0.5968], ["O", 0.9384, 0.4576, 0.8212], ["Ga", 0.1915, 0.5776, 0.4918], ["Pr", 0.7694, 0.8158, 0.7611], ["O", 0.4487, 0.1305, 0.5538], ["Pr", 0.1062, 0.433, 0.626], ["O", 0.2289, 0.2104, 0.5652], ["O", 0.7737, 0.4928, 0.5491], ["O", 0.6369, 0.6688, 0.879], ["Pr", 0.3261, 0.488, 0.85], ["Pr", 0.8653, 0.0894, 0.8249], ["Pr", 0.0324, 0.0429, 0.9214], ["Ga", 0.9683, 0.0998, 0.5828], ["O", 0.0164, 0.7019, 0.7217], ["O", 0.3031, 0.3133, 0.8121], ["O", 0.3232, 0.7493, 0.6142], ["O", 0.3113, 0.3244, 0.8902], ["O", 0.7806, 0.5629, 0.7231], ["O", 0.4331, 0.5016, 0.6096], ["Pr", 0.6257, 0.0557, 0.5906], ["O", 0.002, 0.6192, 0.6045], ["Pr", 0.665, 0.2387, 0.8935]]}, "structure_after_r2scan": {"lattice_angstrom": [[11.361, 0.0, 0.0], [0.0, 11.361, 0.0], [0.0, 0.0, 33.896]], "sites_fractional": [["Ge", 0.9681, 0.9867, 0.4205], ["Ge", 0.276, 0.26, 0.4241], ["Ge", 0.9823, 0.4789, 0.4297], ["Ge", 0.2627, 0.756, 0.4143], ["Ge", 0.4705, 0.9676, 0.4167], ["Ge", 0.7592, 0.2826, 0.421], ["Ge", 0.4827, 0.4756, 0.4167], ["Ge", 0.7364, 0.7798, 0.4278], ["Ge", 0.1243, 0.3735, 0.3836], ["Ge", 0.3686, 0.1209, 0.3774], ["Ge", 0.1175, 0.8774, 0.3787], ["Ge", 0.3702, 0.6129, 0.375], ["Ge", 0.6284, 0.3814, 0.3745], ["Ge", 0.8664, 0.1321, 0.3797], ["Ge", 0.6167, 0.8703, 0.3752], ["Ge", 0.8665, 0.6279, 0.3876], ["Ge", 0.0005, 0.25, 0.3381], ["Ge", 0.2448, 0.9983, 0.3357], ["Ge", 0.9936, 0.7453, 0.3389], ["Ge", 0.2412, 0.4929, 0.3357], ["Ge", 0.5004, 0.2465, 0.3365], ["Ge", 0.7474, 0.0005, 0.3366], ["Ge", 0.4957, 0.7428, 0.3348], ["Ge", 0.7556, 0.5082, 0.3367], ["Ge", 0.125, 0.125, 0.2933], ["Ge", 0.375, 0.375, 0.2933], ["Ge", 0.125, 0.625, 0.2933], ["Ge", 0.375, 0.875, 0.2933], ["Ge", 0.625, 0.125, 0.2933], ["Ge", 0.875, 0.375, 0.2933], ["Ge", 0.625, 0.625, 0.2933], ["Ge", 0.875, 0.875, 0.2933], ["Ge", 0.0, 0.0, 0.2514], ["Ge", 0.25, 0.25, 0.2514], ["Ge", 0.0, 0.5, 0.2514], ["Ge", 0.25, 0.75, 0.2514], ["Ge", 0.5, 0.0, 0.2514], ["Ge", 0.75, 0.25, 0.2514], ["Ge", 0.5, 0.5, 0.2514], ["Ge", 0.75, 0.75, 0.2514], ["Ge", 0.125, 0.375, 0.2095], ["Ge", 0.375, 0.125, 0.2095], ["Ge", 0.125, 0.875, 0.2095], ["Ge", 0.375, 0.625, 0.2095], ["Ge", 0.625, 0.375, 0.2095], ["Ge", 0.875, 0.125, 0.2095], ["Ge", 0.625, 0.875, 0.2095], ["Ge", 0.875, 0.625, 0.2095], ["Ge", 0.0, 0.25, 0.1676], ["Ge", 0.25, 0.0, 0.1676], ["Ge", 0.0, 0.75, 0.1676], ["Ge", 0.25, 0.5, 0.1676], ["Ge", 0.5, 0.25, 0.1676], ["Ge", 0.75, 0.0, 0.1676], ["Ge", 0.5, 0.75, 0.1676], ["Ge", 0.75, 0.5, 0.1676], ["Ge", 0.125, 0.125, 0.1257], ["Ge", 0.375, 0.375, 0.1257], ["Ge", 0.125, 0.625, 0.1257], ["Ge", 0.375, 0.875, 0.1257], ["Ge", 0.625, 0.125, 0.1257], ["Ge", 0.875, 0.375, 0.1257], ["Ge", 0.625, 0.625, 0.1257], ["Ge", 0.875, 0.875, 0.1257], ["Ge", 0.996, 0.0029, 0.082], ["Ge", 0.2527, 0.2496, 0.0825], ["Ge", 0.0049, 0.4994, 0.085], ["Ge", 0.2518, 0.7482, 0.0851], ["Ge", 0.5043, 0.9973, 0.0832], ["Ge", 0.7482, 0.2491, 0.0834], ["Ge", 0.5019, 0.4983, 0.0817], ["Ge", 0.7494, 0.7551, 0.0813], ["Ge", 0.1237, 0.3751, 0.0409], ["Ge", 0.3862, 0.1277, 0.0414], ["Ge", 0.1267, 0.8713, 0.0439], ["Ge", 0.3788, 0.6331, 0.0409], ["Ge", 0.6242, 0.367, 0.0389], ["Ge", 0.861, 0.1208, 0.0385], ["Ge", 0.6351, 0.8896, 0.0358], ["Ge", 0.8894, 0.632, 0.0437], ["Ge", 0.9714, 0.2744, 0.0005], ["Ge", 0.2648, 0.9856, 0.0052], ["Ge", 0.0295, 0.7355, 0.9971], ["Ge", 0.238, 0.5195, 0.0021], ["Ge", 0.5208, 0.2231, 0.9876], ["Ge", 0.7445, 0.0159, 0.9835], ["Ge", 0.4812, 0.7793, 0.9965], ["Ge", 0.7778, 0.4895, 0.0076], ["Pr", 0.797, 0.2957, 0.6432], ["O", 0.7934, 0.6888, 0.8101], ["O", 0.3876, 0.1771, 0.9586], ["O", 0.3006, 0.9292, 0.5244], ["Pr", 0.163, 0.0962, 0.6478], ["Pr", 0.9468, 0.6012, 0.5481], ["O", 0.0186, 0.234, 0.9538], ["O", 0.1905, 0.025, 0.9626], ["Ga", 0.6711, 0.1361, 0.711], ["O", 0.5133, 0.7182, 0.9501], ["Ga", 0.3765, 0.2495, 0.6879], ["O", 0.3521, 0.6677, 0.8866], ["Pr", 0.965, 0.3545, 0.8968], ["O", 0.8426, 0.1916, 0.8859], ["O", 0.1469, 0.6868, 0.5358], ["O", 0.111, 0.5134, 0.88], ["O", 0.7925, 0.0298, 0.7272], ["O", 0.634, 0.4215, 0.7755], ["O", 0.2565, 0.2047, 0.4714], ["O", 0.6753, 0.2533, 0.4622], ["Pr", 0.4923, 0.1865, 0.495], ["Pr", 0.1492, 0.7136, 0.9064], ["Ga", 0.0807, 0.8515, 0.6997], ["Pr", 0.3514, 0.0102, 0.9122], ["O", 0.5179, 0.5476, 0.4598], ["O", 0.2491, 0.2899, 0.6497], ["O", 0.1669, 0.1139, 0.8077], ["O", 0.199, 0.7105, 0.4591], ["O", 0.7319, 0.9281, 0.8219], ["O", 0.2309, 0.8251, 0.7149], ["O", 0.6333, 0.1277, 0.9676], ["O", 0.9417, 0.9602, 0.866], ["O", 0.4091, 0.3525, 0.7281], ["O", 0.1796, 0.5959, 0.8037], ["O", 0.5271, 0.4125, 0.8566], ["Pr", 0.1521, 0.7777, 0.6014], ["O", 0.3745, 0.8892, 0.9808], ["O", 0.5008, 0.9021, 0.8831], ["Pr", 0.71, 0.5162, 0.8291], ["O", 0.6667, 0.1019, 0.5252], ["Pr", 0.8029, 0.9498, 0.5087], ["O", 0.0903, 0.9746, 0.5657], ["O", 0.964, 0.9433, 0.7804], ["O", 0.5188, 0.8995, 0.6568], ["O", 0.5666, 0.8607, 0.76], ["O", 0.2828, 0.1252, 0.7073], ["Ga", 0.9457, 0.0597, 0.7437], ["O", 0.3158, 0.4597, 0.9624], ["O", 0.7092, 0.1049, 0.6572], ["O", 0.7027, 0.4759, 0.6465], ["O", 0.0418, 0.8703, 0.6466], ["Pr", 0.8507, 0.6231, 0.6641], ["O", 0.0931, 0.4278, 0.7374], ["O", 0.725, 0.5827, 0.9716], ["O", 0.0759, 0.435, 0.5645], ["O", 0.7325, 0.2904, 0.7096], ["O", 0.526, 0.8912, 0.5699], ["Pr", 0.4061, 0.9394, 0.7261], ["O", 0.0409, 0.5093, 0.4776], ["O", 0.8773, 0.3678, 0.4436], ["O", 0.8475, 0.8911, 0.433], ["O", 0.5067, 0.6504, 0.6813], ["Ga", 0.429, 0.8723, 0.6126], ["O", 0.3862, 0.1203, 0.8571], ["O", 0.3392, 0.9311, 0.7903], ["O", 0.6761, 0.2736, 0.5878], ["Pr", 0.7608, 0.2966, 0.5279], ["O", 0.5281, 0.3378, 0.9473], ["Pr", 0.1188, 0.2904, 0.5225], ["Ga", 0.4901, 0.7484, 0.8941], ["Ga", 0.244, 0.2046, 0.8488], ["O", 0.6926, 0.7074, 0.6181], ["Ga", 0.3569, 0.3236, 0.9367], ["O", 0.1399, 0.6275, 0.979], ["O", 0.94, 0.1886, 0.5367], ["O", 0.4086, 0.3437, 0.4328], ["Pr", 0.179, 0.2511, 0.7565], ["Pr", 0.8909, 0.4053, 0.7448], ["O", 0.5103, 0.3699, 0.531], ["Pr", 0.5967, 0.528, 0.926], ["Pr", 0.5021, 0.2813, 0.791], ["O", 0.3742, 0.8506, 0.4341], ["O", 0.5218, 0.0044, 0.4629], ["O", 0.9609, 0.2079, 0.7635], ["O", 0.7516, 0.8058, 0.687], ["Pr", 0.6175, 0.545, 0.5863], ["O", 0.0986, 0.1956, 0.8772], ["O", 0.9426, 0.4261, 0.6693], ["Pr", 0.8534, 0.9624, 0.6565], ["Pr", 0.111, 0.8747, 0.5037], ["Ga", 0.6121, 0.7655, 0.6616], ["O", 0.0356, 0.0164, 0.7014], ["O", 0.8784, 0.3921, 0.9826], ["Pr", 0.1703, 0.6139, 0.734], ["Ga", 0.2895, 0.047, 0.5614], ["Pr", 0.5292, 0.9773, 0.8176], ["O", 0.8223, 0.9931, 0.5829], ["O", 0.2988, 0.9749, 0.6119], ["Ga", 0.0401, 0.5721, 0.8322], ["O", 0.4823, 0.6346, 0.5351], ["O", 0.5395, 0.1183, 0.7421], ["Ga", 0.3809, 0.6101, 0.648], ["Ga", 0.4464, 0.5015, 0.5078], ["O", 0.0151, 0.7209, 0.8544], ["O", 0.2861, 0.4677, 0.5009], ["Pr", 0.5977, 0.4646, 0.7072], ["O", 0.6774, 0.7977, 0.4752], ["O", 0.001, 0.7987, 0.9513], ["O", 0.9291, 0.7999, 0.523], ["O", 0.7549, 0.4263, 0.8932], ["Pr", 0.4769, 0.8208, 0.51], ["O", 0.2328, 0.5793, 0.6668], ["O", 0.4932, 0.2299, 0.6514], ["O", 0.1891, 0.9126, 0.8863], ["O", 0.6421, 0.1651, 0.8282], ["O", 0.996, 0.0206, 0.4699], ["Pr", 0.8189, 0.7974, 0.8641], ["Pr", 0.1463, 0.9178, 0.8166], ["O", 0.9734, 0.1487, 0.6263], ["Pr", 0.4016, 0.3022, 0.5969], ["O", 0.9241, 0.4623, 0.8199], ["Ga", 0.1844, 0.5861, 0.4958], ["Pr", 0.7642, 0.8179, 0.7588], ["O", 0.4369, 0.128, 0.5576], ["Pr", 0.1097, 0.4457, 0.6337], ["O", 0.215, 0.1919, 0.571], ["O", 0.7803, 0.4908, 0.5478], ["O", 0.6255, 0.6706, 0.877], ["Pr", 0.3119, 0.4894, 0.8503], ["Pr", 0.8513, 0.0934, 0.8253], ["Pr", 0.0284, 0.0479, 0.918], ["Ga", 0.9635, 0.0776, 0.5766], ["O", 0.0004, 0.7177, 0.7155], ["O", 0.2937, 0.3193, 0.8091], ["O", 0.3486, 0.7345, 0.6145], ["O", 0.2907, 0.3264, 0.8899], ["O", 0.7725, 0.5638, 0.7242], ["O", 0.4349, 0.4911, 0.6168], ["Pr", 0.6183, 0.0742, 0.5933], ["O", 0.0074, 0.631, 0.6124], ["Pr", 0.6466, 0.249, 0.8895]]}, "definitions": "The barrier for holes is the channel's valence edge less the insulator's, and that for electrons is the insulator's conduction edge less the channel's. By our own rule, the glass's valence edge passes over one filled level for every 20 anions, which in oxides usually puts it 0.2 to 0.7 eV under the highest, and with nitrogen can put it further. Its conduction edge passes over up to as many empty levels that are spread over fewer than ten atoms.", "run_times": ["r²SCAN and HSE06 on the channel's crystal in our DFT code (8 atoms): 44 s on 16 vCPUs (Intel Xeon).", "melt, quench and vibrations of the glass with PET-MAD, 6 runs (100 atoms): 1,234 to 2,004 s each on 4 vCPUs (AMD EPYC, Intel Xeon).", "r²SCAN relaxation of the glass in our DFT code, 6 runs (100 atoms): 270 to 1,003 s each on 16 vCPUs (AMD EPYC, Intel Xeon).", "levels of the glass in our DFT code, once with HSE06 and twice with dielectric-dependent PBE0, 6 runs (100 atoms): 258 to 734 s each on 16 vCPUs (AMD EPYC, Intel Xeon).", "melt and quench of the insulator on the channel with PET-MAD, 10 runs (229 atoms): 833 to 2,059 s each on 16 vCPUs (AMD EPYC, Intel Xeon).", "r²SCAN relaxation of the stack in our DFT code, 10 runs (229 atoms): 389 to 681 s each on 16 vCPUs (AMD EPYC, Intel Xeon)."]}